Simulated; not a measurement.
{"series": "Rh(CH2CHCH2)(CO)2*, on the clean faces of conductors", "what_changes": "the face", "about": "These values are gathered from the members' own records, and the series may have further members that aren't given here. A pair of members is compared in the methods that have both. The methods disagree on it if two put it in opposite orders, each by more than any stated margin, and it's otherwise too close to tell if one is within that margin. Signs are counted likewise. A percentage is null where the mean size is within the margin. Agreement between methods doesn't show that they're right.", "quantities": [{"quantity": "the energy of Rh(CH2CHCH2)(CO)2(g) → Rh(CH2CHCH2)(CO)2*, in eV", "methods_and_checks": ["Plane-wave PAW DFT. rev-vdW-DF2 made the structures and vibrations, from starts that learned potentials proposed, and r²SCAN+rVV10, optB88-vdW and RPBE are single points on those structures. optB88-vdW is close kin to rev-vdW-DF2, so their agreement shows little, and RPBE has no dispersion, so it binds large fragments too weakly. A star marks what is adsorbed. Each fragment is alone in its cell on a clean face, where a film that grows is crowded and rough. Energies are electronic, with no zero-point energy unless they say so. Against 9 binding energies of H, O and small molecules on Ru, Rh and Ir, derived from measurements, the mean absolute error was 0.33 eV (29% of the mean size) in rev-vdW-DF2, 0.49 (43%) in r²SCAN+rVV10, 0.33 (29%) in optB88-vdW and 0.29 (25%) in RPBE. In rev-vdW-DF2, all of them were too strong. RPBE's error is mostly that of NH₃ and two alkanes, which it binds too weakly or not at all. In rev-vdW-DF2, 7 differences between them of over 0.2 eV (0.61 on average) were 25% off, and 100% had the right sign. So rev-vdW-DF2 missed our pass mark (0.2 eV and 25%, with differences under 50% off and 85% right in sign). Trends between faces are barely tested. No measured case had a halogen, a precursor or a large ligand, or was on Mo or a compound. In all 26 whole reactions that were checked against tabulated enthalpies (of metal halides, carbonyls and RuO₄), all four methods put the way from the gaseous precursor to the film too far uphill, by a mean 1.6 to 1.9 eV a molecule (47% to 57% of the mean size). Their spread doesn't show this error, and how it's shared among the steps is unknown."], "members": [{"member": "MnP-type RhSi(011)", "rev-vdW-DF2": -2.82, "r²SCAN+rVV10": -3.15, "optB88-vdW": -2.73, "RPBE": -1.04}, {"member": "Rh(100)", "rev-vdW-DF2": -3.73, "r²SCAN+rVV10": -4.36, "optB88-vdW": -3.59, "RPBE": -1.72}, {"member": "Rh(111)", "rev-vdW-DF2": -3.27, "r²SCAN+rVV10": -3.78, "optB88-vdW": -3.25, "RPBE": -1.63}, {"member": "Rh(211)", "rev-vdW-DF2": -4.3, "r²SCAN+rVV10": -4.9, "optB88-vdW": -4.17, "RPBE": -2.3}, {"member": "RhAl(110)", "rev-vdW-DF2": -2.96, "r²SCAN+rVV10": -3.33, "optB88-vdW": -2.89, "RPBE": -1.47}], "agreement": {"margin": 0.05, "all methods but RPBE": {"on_each_member's_sign": {"agree": 5, "disagree": 0}, "on_each_pair's_order": {"agree": 10, "disagree": 0}}, "all methods": {"on_each_member's_sign": {"agree": 5, "disagree": 0}, "on_each_pair's_order": {"agree": 10, "disagree": 0}}, "r²SCAN+rVV10 against rev-vdW-DF2": {"on_each_member's_sign": {"agree": 5, "disagree": 0}, "on_each_pair's_order": {"agree": 10, "disagree": 0}, "mean_difference": -0.488, "mean_absolute_difference_as_percent_of_the_mean_size": 14.3, "mean_absolute_difference_in_changes_between_members_as_percent_of_their_mean_size": 22.3}, "optB88-vdW against rev-vdW-DF2": {"on_each_member's_sign": {"agree": 5, "disagree": 0}, "on_each_pair's_order": {"agree": 10, "disagree": 0}, "mean_difference": 0.09, "mean_absolute_difference_as_percent_of_the_mean_size": 2.6, "mean_absolute_difference_in_changes_between_members_as_percent_of_their_mean_size": 8.0}, "RPBE against rev-vdW-DF2": {"on_each_member's_sign": {"agree": 5, "disagree": 0}, "on_each_pair's_order": {"agree": 10, "disagree": 0}, "mean_difference": 1.78, "mean_absolute_difference_as_percent_of_the_mean_size": 52.2, "mean_absolute_difference_in_changes_between_members_as_percent_of_their_mean_size": 37.5}}}]}